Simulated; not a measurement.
{"title": "SiH₂ leaving (*Si)SiH₂Cl, on Si(111), with one H on each top Si atom", "sort": "elimination of a divalent product", "process": "chemical etching, by neutral molecules or atoms in a vacuum, with no ions, light or solvent", "equation": "(*Si)SiH₂Cl → *SiCl + SiH₂(g)", "notation": "A star marks an atom that is bound to the rest of the solid, a dot a dangling bond, and (g) one molecule or atom in the gas.", "surface": "Si(111), with one H on each top Si atom. In place of one H, a further Si atom with H, H and Cl was bound to the surface.", "series": [{"series": "A surface atom hands back one end group and leaves with two (the surface: Si(111), with one H on each top Si atom; the site: 1; the atom's end groups: H₂Cl; the atom's bonds to the solid: 1; the added atom: Si)", "what_changes": "the group that moves", "here": "Cl"}, {"series": "A surface atom hands back one end group and leaves with two (the surface: Si(111), with one H on each top Si atom; the site: 1; the atom's bonds to the solid: 1; the added atom: Si; the group that moves: Cl)", "what_changes": "the atom's end groups", "here": "H₂Cl"}, {"series": "A surface atom hands back one end group and leaves with two (the surface: Si(111), with one H on each top Si atom; the site: 1; the atom's end groups: H₂X; the atom's bonds to the solid: 1; the added atom: Si; the group that moves: X)", "what_changes": "the halogen X", "here": "Cl"}], "method": {"slab": "The slab was cut from the bulk crystal, with 3 bilayers and an H-capped back. The lowest bilayer and its H are held. For this record DFT relaxed all but the 27 held atoms of the slab's 75 (Si₅₅H₁₉Cl), in a periodic cell of 11.53 by 11.53 Å at 120° (1.15 nm²) that is 25 Å high. The cell's sides and the held atoms' places were set beforehand, with our DFT code, another plane-wave PAW code.", "dft": "Plane-wave PAW DFT in VASP 6.6.1, with a cutoff of 500 eV, a 2×2 mesh of k-points shifted from Γ by 0.5 and 0.5 of a step, Gaussian smearing of 0.01 eV and a dipole correction. Each gas is one molecule in a box, at the same cutoff. The PAW datasets are VASP's Cl_h, H_GW and Si, whose projectors are applied in real space on slabs. Structures were converged on r²SCAN+rVV10's own forces, to 0.03 eV/Å unless a doubt says otherwise, by our optimiser, in which a learned potential only chooses the next point. Each energy is then a single point from a fresh start, with its total moment held at a whole number. Where a closed shell on a slab had orbitals that polarise easily, or a narrow gap, a start with opposed moments was tried too, and a triplet if that won, if the gap was narrow or, in r²SCAN+rVV10, if one atom had filled and empty levels close together. A molecule with a small gap was tried at other total moments. Other methods began from r²SCAN+rVV10's moments, and on a slab kept an open shell's total. The lowest state is given, and that search can miss a lower one. The values in HSE06-D3(BJ), rev-vdW-DF2 and RPBE are such single points on r²SCAN+rVV10's structures, and not those methods' own minima or saddles. RPBE has no dispersion term, so can put a state that dispersion binds, as it does a large adsorbed molecule, far too high. Short launches in RPBE start each run, seed its spins, and print the charges of r²SCAN+rVV10's orbitals, which they then hold still. Their energies and forces, of which VASP can warn, aren't used. HSE06's exact exchange is on VASP's coarser grid (PRECFOCK = Fast), which by an estimate puts about 1% of such cases off by 0.02 to 0.05 eV, or over 10% of a small value.", "search": "Paths were searched with the potential PET-MAD (PET-MAD-S 1.6, learned from r²SCAN without spin), with D3(BJ) added. From 1 choice of reacting atoms it relaxed 110 poses with the bonds half made, tried to climb from 20 of them to saddles, and drove the bonds from 10 other starts, and found 15 paths, repeats included. 3 of the lowest paths were then tried in DFT. The record gives the lowest, preferring those without side reactions. Each saddle has a negative curvature in DFT, and was followed down on both sides. A lower path, or another reaction altogether, may exist. Beside those counts, a second search from 31 new starts, with another learned potential, offered DFT two further paths. The path that is given came from it. The lowest product was also sought by a second search, from new starts.", "clusters": "A value “on a cluster” is the slab's in HSE06-D3(BJ), plus the named method's less HSE06-D3(BJ)'s on H11ClSi5, which is cut from each structure around the reacting atoms, with H on its 9 cut bonds. A gas is its own cluster. Those runs are PySCF's, all-electron and scalar-relativistic (X2C), with density fitting and no counterpoise correction. The functionals are in x2c-TZVPPall with added diffuse functions, and the VV10 and rVV10 terms are evaluated on densities that were converged without them. CCSD(T) is on restricted Hartree–Fock orbitals in x2c-TZVPPall, with a frozen core, and without the empty natural orbitals that MP2 and HSE06 hardly fill. MP2 adds those orbitals and the step to x2c-QZVPPall with diffuse functions, without extrapolating. Whatever the cluster leaves out, such as most of a molecule's binding by dispersion, stays the hybrid's. As a test of the cut, the change from r²SCAN+rVV10 to HSE06-D3(BJ) in the reaction energy differs by 0.08 eV between cluster and slab, or 3% of that value. In six steps of deposition, ωB97M-V's values on a cluster lay a mean 0.07 eV (6%) from its values on the whole slab in our DFT code, mostly binding more, and 0.19 eV (25%) for one adsorption.", "zero_point_terms": "They are harmonic, from the vibrations of 8 atoms at and around the reacting bonds, with all the others held. DFT's are from central differences of 0.03 Å, which soften the turning of an X–H, so that a free H₂'s or HF's reads up to about 200i cm⁻¹. "}, "known_errors": ["Against seven measured activation energies of eliminations from silanes, halodisilanes and germanes in the gas, r²SCAN+rVV10 with zero-point terms was off by 0.18 eV on average (8%), and missed our mark on the changes between like reactions (0.28 eV off, or about 100% of their mean size). On those molecules ωB97M-V (7%) and CCSD(T) (5%) met our marks. Taking SiF₂, SiCl₂, GeCl₂ or GeBr₂ out of a whole dimer on a perfect (100) terrace needed about twice the energy that their measured desorption temperatures imply (2.1 eV or 93% more, for an assumed prefactor of 10¹⁴ per second), which missed our mark, so a real face probably loses them by another route. These checks, and any counts of repeated searches, are from calculations in our DFT code, another code. The quickest 26 of 28 steps that were searched afresh in both codes had the same sort of outcome, though in one a search found only a part of the path. Their r²SCAN+rVV10 barriers and other energies differed by a mean 0.018 eV (under 2%), and by at most 0.05 eV but for two reaction energies (0.13 and 0.28 eV), whose searches probably found different products. The other 2 weren't compared.", "In a random 44 steps with a whole barrier, a harder search from another seed moved that by a mean 0.04 eV (3%), and lowered no highest saddle by over 0.05 eV, but in two it found only a barrier 0.3 or 0.5 eV (5 or 48%) higher. Of eight with a partial or stray path, it lowered one by 1.05 eV (75% of those barriers' mean). Of 11 with no barrier, it gave a saddle in one. ", "Energies are electronic ones, extrapolated to no smearing, with no zero-point, thermal or entropy terms and no spin–orbit coupling. They hold for this slab and coverage, and the slab's size wasn't varied for this case."], "doubts": ["Some of these results are doubtful; see the notes after them."], "reacting_bonds": {"mechanism_searched": "The reacting Si atom hands Cl to the Si atom below it, and leaves.", "site_and_mechanism": "directly", "bonds_to_form": ["Si46–Cl75"], "bonds_to_break": ["Si72–Cl75", "Si72–Si46"]}, "outcome": "One saddle was found on the path. After that the new bonds are made, but what leaves had to be dragged off, and fell back when it was let go, so the path's end is no minimum. The path's end lies 0.45 eV above the saddle, so the whole step needs more than its barrier. The step's largest rise is from the surface before the step to the products apart.", "values": [{"quantity": "barrier, for a part of the step", "definition": "The energy of the saddle less that of the surface before the step. The path itself starts 0.03 eV above the latter, and no barrier between those two was calculated.", "eV": {"r²SCAN+rVV10": 2.4, "CCSD(T) on a cluster": 2.32, "HSE06-D3(BJ)": 2.36, "rev-vdW-DF2": 2.16, "RPBE": 2.24, "ωB97M-V on a cluster": 2.18}, "agreement": "The slab's 3 methods with dispersion span 0.24 eV, or 10% of r²SCAN+rVV10's value.", "zero_point_term_to_add_eV": {"r²SCAN+rVV10": -0.08}}, {"quantity": "largest rise", "definition": "Each method's own largest rise from one state to a later one, between the reactants and the products, among the states that it calculated. In r²SCAN+rVV10 it's from the surface before the step to the products apart.", "eV": {"r²SCAN+rVV10": 2.96, "CCSD(T) on a cluster": 2.78, "HSE06-D3(BJ)": 3.01, "rev-vdW-DF2": 2.71, "RPBE": 2.39, "ωB97M-V on a cluster": 2.69}, "agreement": "The slab's 3 methods with dispersion span 0.30 eV, or 10% of r²SCAN+rVV10's value.", "zero_point_term_to_add_eV": {"r²SCAN+rVV10": -0.17}}, {"quantity": "reaction energy", "definition": "The energy of the products apart less that of the surface before the step. It's negative where the step releases energy. The surface after is the lowest of 2 relaxed forms.", "eV": {"r²SCAN+rVV10": 2.96, "CCSD(T) on a cluster": 2.78, "HSE06-D3(BJ)": 3.01, "rev-vdW-DF2": 2.71, "RPBE": 2.39, "ωB97M-V on a cluster": 2.69}, "agreement": "The slab's 3 methods with dispersion agree on the sign, and span 0.30 eV, or 10% of r²SCAN+rVV10's value. RPBE, without dispersion, has the same sign as r²SCAN+rVV10.", "zero_point_term_to_add_eV": {"r²SCAN+rVV10": -0.17}}], "notes": ["Where two minima follow each other on the path, the saddle between them wasn't located. They can differ in conformation or in bonding.", "A separate search over sites and conformers found no product of this equation alone that lies more than 0.05 eV below this path's.", "No rate is given, since the barrier or the vibrations that were calculated don't support one."], "states": {"about": "All of these are r²SCAN+rVV10's, unless a key names another method. An atom's number is its place in the cell, and a bonded neighbour is any atom within about 1.3 times the sum of the covalent radii, which at a saddle can be a mere contact. Energies count from the surface before the step, with any arriving gas far away. An imaginary wavenumber is from DFT's curvature along a direction that the optimiser's model gave, so its size is roughly a lower limit. Stiff vibrations are the harmonic ones above 1300 cm⁻¹, of the atoms around the reacting bonds alone. A slab's gap and edges are those of the whole thin slab at its k-points, surface states and underside included, so they aren't the material's own. Those points omit Γ, so they can overstate even the slab's gap, and serve only to compare states. Where a molecule has no bound empty level, its LUMO is a state of its box. The dipole is the whole cell's, and is positive where its positive end is on top. Bader's charges are left out where their basins were doubtful, and on a slab with covalent bonds between like atoms, where their signs can mislead. Hirshfeld's are on another scale, and are usually several times smaller. ", "in_order": [{"state": "the surface before the step", "is": "a minimum", "energy_eV": 0.0, "lengths_Å": {"Si46–Cl75": 3.64, "Si72–Cl75": 2.06, "Si72–Si46": 2.34}, "stiff_vibrations_per_cm": [2207, 2219], "bonded_neighbours_Å": {"Si46": "Si72 2.34, Si45 2.35, Si43 2.35, Si37 2.35", "Si72": "H73 1.48, H74 1.48, Cl75 2.06, Si46 2.34", "Cl75": "Si72 2.06"}, "hirshfeld_charges_e": {"Si46": -0.01, "Si72": 0.24, "Cl75": -0.1}, "gap_eV": {"r²SCAN+rVV10": 1.43, "HSE06-D3(BJ)": 1.85}, "band_edges_from_the_vacuum_eV": {"r²SCAN+rVV10": {"highest_filled": -5.23, "lowest_empty": -3.79}, "HSE06-D3(BJ)": {"highest_filled": -5.5, "lowest_empty": -3.64}}, "dipole_e_Å": -0.1}, {"state": "the path's start", "is": "a minimum", "energy_eV": 0.03, "lengths_Å": {"Si46–Cl75": 3.66, "Si72–Cl75": 2.06, "Si72–Si46": 2.35}}, {"state": "the saddle", "is": "a saddle", "energy_eV": 2.4, "lengths_Å": {"Si46–Cl75": 2.16, "Si72–Cl75": 2.41, "Si72–Si46": 3.73}, "angles_deg": {"Si72–Cl75–Si46": 109, "Si72–Si46–Cl75": 38}, "stiff_vibrations_per_cm": [2038, 2046], "bonded_neighbours_Å": {"Si46": "Cl75 2.16, Si45 2.34, Si43 2.34, Si37 2.35", "Si72": "H73 1.52, H74 1.52, Cl75 2.41", "Cl75": "Si46 2.16, Si72 2.41"}, "hirshfeld_charges_e": {"Si46": 0.1, "Si72": 0.07, "Cl75": 0.04}, "gap_eV": {"r²SCAN+rVV10": 1.15, "HSE06-D3(BJ)": 1.7}, "dipole_e_Å": -0.38}, {"state": "intermediate 1", "is": "a minimum", "energy_eV": 2.35, "lengths_Å": {"Si46–Cl75": 2.17, "Si72–Cl75": 2.4, "Si72–Si46": 3.6}}, {"state": "the path's end", "is": "no minimum, but the point to which the atoms were dragged", "energy_eV": 2.85, "lengths_Å": {"Si46–Cl75": 2.1, "Si72–Cl75": 3.86, "Si72–Si46": 5.7}}, {"state": "the surface after the step", "is": "a minimum", "lengths_Å": {"Si46–Cl75": 2.09}, "bonded_neighbours_Å": {"Si46": "Cl75 2.09, Si37 2.34, Si45 2.34, Si43 2.35", "Cl75": "Si46 2.09"}, "hirshfeld_charges_e": {"Si46": 0.09, "Cl75": -0.1}, "gap_eV": {"r²SCAN+rVV10": 1.43, "HSE06-D3(BJ)": 1.85}, "band_edges_from_the_vacuum_eV": {"r²SCAN+rVV10": {"highest_filled": -5.25, "lowest_empty": -3.83}, "HSE06-D3(BJ)": {"highest_filled": -5.49, "lowest_empty": -3.64}}, "dipole_e_Å": -0.13}, {"state": "the leaving gas", "is": "a molecule of SiH₂", "stiff_vibrations_per_cm": [2036, 2039], "bonded_neighbours_Å": {"Si72": "H73 1.52, H74 1.52"}, "hirshfeld_charges_e": {"Si72": 0.22}, "homo_lumo_gap_eV": {"r²SCAN+rVV10": 2.23, "HSE06-D3(BJ)": 3.01}}]}, "structures": {"about": "Positions in Å of the reacting groups and the atoms that hold them, with the vacuum along +z. The minima and saddles are r²SCAN+rVV10's. The slab is periodic in its plane, so two bonded atoms may be printed a cell apart.", "the path's start": "Si37 5.77 5.55 13.76; Si43 1.92 5.55 13.76; Si45 3.84 2.21 13.80; Si46 3.84 4.44 14.54; Si72 3.87 4.61 16.89; H73 5.15 5.17 17.37; H74 2.76 5.46 17.37; Cl75 3.65 2.76 17.78", "the saddle": "Si37 5.78 5.58 13.86; Si43 1.90 5.56 13.77; Si45 3.85 2.18 13.70; Si46 3.82 4.40 14.43; Si72 4.67 5.79 17.78; H73 5.21 4.71 18.71; H74 3.37 5.95 18.55; Cl75 3.62 4.01 16.55", "the surface after the step": "Si37 5.78 5.55 13.76; Si43 1.91 5.55 13.76; Si45 3.85 2.21 13.76; Si46 3.85 4.44 14.48; Cl75 3.86 4.43 16.57"}, "notes_on_the_results": {"doubts": ["Another proposed path, which might be lower, came to nothing in DFT. What was to leave only moved into another bond.", "At the saddle none of the step's own bonds is clearly forming or breaking: each is either well beyond a bond's length or little changed by the unstable mode, in which Si72 moves most. So it's either a very loose saddle or that of another motion on the way, such as a group's turning. Values that rest on it are this path's, and a better path may lie lower."]}, "run_times": ["relaxations with the learned potential PET-MAD and D3(BJ) (75 atoms): 50 s on 8 vCPUs (AMD EPYC).", "search for the step's paths with the learned potential PET-MAD and D3(BJ) (75 atoms): 1,860 s on 16 vCPUs (AMD EPYC).", "starts for a second search with the learned potential PET-MAD and D3(BJ) (75 atoms): 159 s on 8 vCPUs (Intel Xeon).", "searches for saddles and their ends with a learned potential, and not DFT (75 atoms): 69 s on one shared H100.", "single points on a second search's paths with the learned potential PET-MAD and D3(BJ) (75 atoms): 34 s on 4 vCPUs (Intel Xeon).", "search for the lowest product with the learned potential PET-MAD and D3(BJ) (75 atoms): 83 s on 16 vCPUs (Intel Xeon).", "first guesses at the step's saddles with the learned potential PET-MAD and D3(BJ) (75 atoms): 228 s on 16 vCPUs (AMD EPYC).", "relaxations with a learned potential, and not DFT (72 atoms): 10 s on one shared H100.", "checks of the proposed structures with the learned potential PET-MAD and D3(BJ) (75 atoms): 20 s on 8 vCPUs (Intel Xeon).", "single points of a molecule or a capped cluster in HSE06-D3(BJ), ωB97M-V, r²SCAN+rVV10, in a triple-zeta basis, in PySCF, 4 runs (3 to 17 atoms): 8 to 116 s each on 8 vCPUs (AMD EPYC).", "CCSD(T) of a molecule or a capped cluster in a triple-zeta basis, with MP2 in a quadruple-zeta one, in PySCF, 4 runs (3 to 17 atoms): 6 to 309 s each on 8 vCPUs (AMD EPYC)."]}